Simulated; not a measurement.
{"what": "the O 1s, Si 2p and Ti 2p XPS lines at a defect", "defect": "interstitial O", "place": "2.0 Å from the electrode's outer plane at interface 2", "stack": "amorphous HfO₂ and amorphous SiO₂ between TiN(001) electrodes with 1.7 more O per nm²", "series": ["XPS lines: Interstitial O, in a stack of amorphous HfO₂ and amorphous SiO₂ between TiN(001) electrodes with 1.7 more O per nm², by its depth", "XPS lines: Interstitials at interface 2, in a stack of amorphous HfO₂ and amorphous SiO₂ between TiN(001) electrodes with 1.7 more O per nm², by the element"], "model": "The clean cell has 311 atoms and an area of 116 Å², with sides of 10.8 and 10.8 Å. It repeats the electrode and the oxide with no vacuum, so it's a shorted capacitor with two interfaces, whose outer planes of metal are 23.0 Å apart. The amorphous HfO₂ lies at interface 1 and reaches 12.2 Å from it, and the amorphous SiO₂ at interface 2. The electrode is 5 atomic planes of rock-salt TiN(001). It has r²SCAN's lattice. The oxide has 2 O atoms beyond its formula for each interface. So thin a glass lies partly in layers along the electrodes. The clean stack has fields of its own, which a charged defect feels: its bands fall towards the boundary between the oxides from both sides, by about 1.2 eV through the SiO₂. The learned potential PET-MAD melted the oxide and cooled it over 19 ps to its bulk's density, with springs that kept the electrode whole, the silica fully bonded and the layers from mixing. r²SCAN took the lowest of 3 such stacks, tried 56 local disturbances on it (none of the last round lowered it by over 0.06 eV), and relaxed its atoms and period. It is one model, and a real interface has many structures. A barrier comes from a straight line through the oxide's inner potentials, extended towards the metal, though in a glass they can bend. ", "method": "XPS binding energies by ΔSCF in VASP 6.6.1, with plane waves to 420 eV and PAW potentials, in the meta-GGA r²SCAN, the meta-GGA LAK and the GGA PBEsol, each self-consistent. A binding energy is the total energy with one core electron taken from one atom, less the ground state's, with the atoms held. The valence electrons relax about the hole. The hole is spherical and has no spin, and the other core electrons are frozen, so there are no multiplets, spin–orbit splittings, satellites or widths. The structures were relaxed beforehand in our DFT code's r²SCAN. The runs have the one k-point (¼, ¼, 0), 0.2 eV of Gaussian smearing and no spin. The electron goes to the Fermi level, so the cell stays neutral. The hole's periodic images are removed by this study's own model of a Gaussian charge between grounded plates, with the oxide's calculated optical permittivity. The metal's electrons screen the hole, partly on its own atom, whose gain is counted in the bands within about 1 eV of the Fermi level. Holes are made only in the metal and within about 5.5 Å of it, since in so small a cell a further one and its images can pull the oxide's conduction band down to the Fermi level. The defect has the lowest form that a search found near its site, from starts that were built by rule or proposed by learned potentials. It's named as it was built, and its bonds show what it became. Only a few of the added and near atoms have a hole. Most near ones were picked for a bond to an added atom or for the largest change of their potential in our DFT code, so they aren't typical. The Fermi level sets its charge. Its own images are removed by that model too, with the static permittivity and a charge that is fitted to the far atoms' levels. The PAW files are Hf_sv_GW, N, O, Si_GW and Ti_sv. Where mixing didn't settle, a run went on by direct minimisation, and any error from FEXCP is that first try's.", "known_errors": "Against measurements, this study's HSE06 values (r²SCAN's at metals) were off on average by 0.32 eV (28.4%) in 55 shifts of atoms at interfaces or defects (with the right sign in 50 of the 51 of 0.3 eV or more), 0.33 eV (12.1%) in 16 shifts between layers (with the right sign in 16 of the 16 of 0.3 eV or more) and 0.42 eV (42% of a typical shift of 1 eV) in 38 lines counted from another element's or from a metal's Fermi level. Our marks are 25% with nine right signs in ten for each of the first two groups, and 0.5 eV for the third. By those, the first misses. Without GeO₂'s values, whose miss led us to change Ge's PAW file, the first group was 0.29 eV (26.6%) off, and the first misses. 49 more measured values have no calculated one. A measured peak's assignment to a bonding is itself often inferred, and some were measured on another shell, as Ga's and Ge's 3d. Of the shifts in the first two groups, O's 12 were 0.50 eV (32.1%) off; Si's 36 were 0.20 eV (10.8%) off. As a test of the frozen core, HSE06's shifts between gas molecules were set against all-electron ΔSCF in PySCF: O 1s was, on average over 15 shifts, 0.02 eV (1%) off; Si 2p was, on average over 5 shifts, 0.26 eV (12%) too large; Ti 2p was, in one shift, 0.29 eV (7%) too large. The oxide's binding energies include this model's interface dipole, and are probably too high: against 18 measurements, such stacks' barriers for electrons in our DFT code's HSE06 were 0.8 eV off on average (25%) with oxidised interfaces and 1.3 eV (42%) with stoichiometric ones, mostly too low. In r²SCAN, in two stacks on Ru, a 4 × 4 mesh of k-points lowered the metal's line by 0.12 to 0.13 eV, which can be most of a metal atom's shift, and six of the oxide's by up to 0.06 eV (6% of a shift of 1 eV). In four stacks, twice the area moved eight of the oxide's lines by −0.07 to +0.12 eV. It raised most those whose hole draws part of an electron into the oxide, as happens where the barrier is low. ", "notes": ["The clean stack has fields of its own, which a charged defect feels: its bands fall towards the boundary between the oxides from both sides, by about 1.2 eV through the SiO₂. "], "conventions": "A shift is positive where the binding energy is higher, and counts from a layer's mean line in the clean stack: O 1s from that of the amorphous HfO₂, Si 2p from that of the amorphous SiO₂ and Ti 2p from that of the electrode. A mean line is that of the layer's regular inner atoms, with their mean initial state and the mean screening of up to three of them. In the oxide they are those 3 to 5.5 Å from the metal, which screens them more than it would a thick film, and so unevenly that this zero is uncertain by a few tenths of an eV. A shift's initial-state part is that of the core's Kohn–Sham level in the ground state, and its final-state part is the rest, which comes from how the hole is screened. Each binding energy is calculated as a difference from the same line in a gas, and put on an absolute scale by the measured O 1s at 539.9 eV in H₂O (as given in Huang, J. Chem. Theory Comput., 20, 7990, 2024), Si 2p at 107.3 eV in SiH₄ (as given in Ozaki, arXiv:1607.05544, 2016) and Ti 2p₃/₂ at 465.4 eV in TiCl₄ (as given in Kahk, Faraday Discuss., 236, 364, 2022). A shift uses no measured value. Bader charges are our DFT code's, in r²SCAN, without the hole. Atoms keep their numbers in the clean stack. A depth counts from the plane that divides two layers, which an interface's own atoms can lie on either side of. Added atoms follow the last. A change is an atom's binding energy with the defect, less its own in the clean stack. Places in Å count from the defect's centre, with z across the layers.", "mean_lines_of_the_clean_stack": [{"line": "Ti 2p", "layer": "electrode", "inner_atoms": 13, "of_which_a_hole_counts_in_the_mean": 1, "shift_eV": "the zero", "Ti 2p₃/₂ binding energy from the Fermi level, eV": {"r²SCAN": 455.13, "LAK": 455.0, "PBEsol": 455.57}, "standard_deviation_of_their_initial_state_shifts_in_PBEsol_eV": 0.04}, {"line": "O 1s", "layer": "amorphous HfO₂", "inner_atoms": 14, "of_which_a_hole_counts_in_the_mean": 3, "shift_eV": "the zero", "O 1s binding energy from the Fermi level, eV": {"r²SCAN": 531.36, "LAK": 531.4, "PBEsol": 531.33}, "standard_deviation_of_their_initial_state_shifts_in_PBEsol_eV": 0.29, "part of the line that is screening by the other layers, in the continuum model, eV": -0.28}, {"line": "Si 2p", "layer": "amorphous SiO₂", "inner_atoms": 7, "of_which_a_hole_counts_in_the_mean": 3, "shift_eV": "the zero", "Si 2p binding energy from the Fermi level, eV": {"r²SCAN": 103.44, "LAK": 103.65, "PBEsol": 103.13}, "standard_deviation_of_their_initial_state_shifts_in_PBEsol_eV": 0.3, "part of the line that is screening by the other layers, in the continuum model, eV": -0.77}, {"line": "O 1s", "layer": "amorphous SiO₂", "inner_atoms": 12, "of_which_a_hole_counts_in_the_mean": 3, "shift_eV": {"r²SCAN": 1.3, "LAK": 1.36, "PBEsol": 1.25}, "O 1s binding energy from the Fermi level, eV": {"r²SCAN": 532.67, "LAK": 532.76, "PBEsol": 532.59}, "standard_deviation_of_their_initial_state_shifts_in_PBEsol_eV": 0.3, "part of the line that is screening by the other layers, in the continuum model, eV": -0.7}], "the_same_atoms_in_the_clean_stack": [{"atom": "Si281", "place": "4.1 Å into the amorphous SiO₂ from the electrode's outer plane at interface 2", "bonds_angstrom": {"O250": 1.595, "O292": 1.632, "O276": 1.633, "O265": 1.65}, "bader_charge": 3.35, "Si 2p shift, eV": {"r²SCAN": 0.56, "LAK": 0.58, "PBEsol": 0.52}, "parts_of_PBEsol's_shift_eV": {"initial_state": 0.28, "final_state": 0.24}, "Si 2p binding energy from the Fermi level, eV": {"r²SCAN": 104.01, "LAK": 104.23, "PBEsol": 103.65}, "its_gain_of_electrons_with_the_hole_in_r²SCAN": 0.0}, {"atom": "Ti15", "place": "in the electrode's outer plane at interface 2", "bonds_angstrom": {"N33": 1.977, "N11": 2.105, "N23": 2.106, "N4": 2.107, "N10": 2.12}, "bader_charge": 1.88, "Ti 2p shift, eV": {"r²SCAN": 0.19, "LAK": 0.22, "PBEsol": 0.12}, "parts_of_PBEsol's_shift_eV": {"initial_state": 0.12, "final_state": 0.0}, "Ti 2p₃/₂ binding energy from the Fermi level, eV": {"r²SCAN": 455.31, "LAK": 455.22, "PBEsol": 455.69}}], "with_the_defect": [{"place": "2.0 Å into the amorphous SiO₂ from the electrode's outer plane at interface 2", "new_bonds_angstrom": {"Ti15–O312": 1.7, "Si281–O312": 1.81}, "atoms_with_a_hole": [{"atom": "O312", "which": "added", "place": "2.0 Å into the amorphous SiO₂ from the electrode's outer plane at interface 2", "bonds_angstrom": {"Ti15": 1.698, "Si281": 1.812}, "bond_angles_degrees": [160], "bader_charge": -1.18, "O 1s shift, eV": {"r²SCAN": -1.77, "LAK": -1.8, "PBEsol": -1.59}, "parts_of_PBEsol's_shift_eV": {"initial_state": -1.09, "final_state": -0.5}, "O 1s binding energy from the Fermi level, eV": {"r²SCAN": 529.6, "LAK": 529.6, "PBEsol": 529.74}, "its_gain_of_electrons_with_the_hole_in_r²SCAN": -0.01}, {"atom": "Si281", "which": "bonded to the added O", "place": "3.8 Å into the amorphous SiO₂ from the electrode's outer plane at interface 2", "bonds_angstrom": {"O250": 1.627, "O276": 1.661, "O292": 1.675, "O265": 1.812, "O312": 1.812}, "bader_charge": 3.36, "Si 2p shift, eV": {"r²SCAN": -0.48, "LAK": -0.49, "PBEsol": -0.45}, "parts_of_PBEsol's_shift_eV": {"initial_state": -0.34, "final_state": -0.11}, "Si 2p binding energy from the Fermi level, eV": {"r²SCAN": 102.97, "LAK": 103.15, "PBEsol": 102.69}, "its_gain_of_electrons_with_the_hole_in_r²SCAN": 0.0, "change_eV": {"r²SCAN": -1.04, "LAK": -1.07, "PBEsol": -0.97}, "parts_of_PBEsol's_change_eV": {"initial_state": -0.62, "final_state": -0.35}}, {"atom": "Ti15", "which": "bonded to the added O", "place": "0.3 Å outside the electrode's outer plane at interface 2", "bonds_angstrom": {"O312": 1.698, "N11": 2.131, "N10": 2.136, "N4": 2.169, "N23": 2.186, "N33": 2.474}, "bader_charge": 2.06, "Ti 2p shift, eV": {"r²SCAN": 0.78, "LAK": 0.83, "PBEsol": 0.65}, "parts_of_PBEsol's_shift_eV": {"initial_state": 0.11, "final_state": 0.54}, "Ti 2p₃/₂ binding energy from the Fermi level, eV": {"r²SCAN": 455.91, "LAK": 455.83, "PBEsol": 456.22}, "change_eV": {"r²SCAN": 0.6, "LAK": 0.61, "PBEsol": 0.53}, "parts_of_PBEsol's_change_eV": {"initial_state": -0.02, "final_state": 0.55}}], "near_atoms_angstrom": {"O312": [0.0, 0.0, 0.0], "Ti15": [0.13, 0.16, 1.69], "Si281": [0.18, 0.36, -1.77], "O292": [-0.54, 1.83, -1.42], "O250": [1.79, 0.17, -1.56], "O276": [-0.73, -0.99, -2.11], "N11": [-1.93, -0.21, 2.07], "N10": [0.58, -1.89, 2.07], "N23": [-0.29, 2.27, 2.08], "N4": [2.22, 0.6, 2.08], "O303": [1.54, 2.73, 0.07], "Si251": [0.37, 3.07, -0.96], "O278": [2.73, -1.78, 0.05], "Ti22": [-1.48, -2.27, 2.18], "Ti14": [2.63, -1.48, 1.85], "O265": [0.4, 0.85, -3.5], "Si253": [3.31, 0.63, -1.46]}, "PBEsol's initial-state changes of the near atoms' lines, with no hole, eV": {"Ti15 2p": -0.02, "Si281 2p": -0.62, "O292 1s": -1.06, "O250 1s": -1.0, "O276 1s": -1.09, "N11 1s": -0.21, "N10 1s": -0.2, "N23 1s": -0.17, "N4 1s": -0.16, "O303 1s": -0.07, "Si251 2p": -0.44, "O278 1s": -0.01, "Ti22 2p": -0.04, "Ti14 2p": -0.06, "O265 1s": -1.64, "Si253 2p": -0.31}}], "agreement_of_the_functionals_on_the_changes": {"margin": 0.1, "all methods": {"on_each_atom's_sign": {"agree": 2, "disagree": 0}, "on_each_pair's_order": {"agree": 1, "disagree": 0}}, "LAK against r²SCAN": {"on_each_atom's_sign": {"agree": 2, "disagree": 0}, "on_each_pair's_order": {"agree": 1, "disagree": 0}, "mean_difference": -0.01, "mean_absolute_difference_as_percent_of_the_mean_size": 2.4, "mean_absolute_difference_in_changes_between_atoms_as_percent_of_their_mean_size": 2.4}, "PBEsol against r²SCAN": {"on_each_atom's_sign": {"agree": 2, "disagree": 0}, "on_each_pair's_order": {"agree": 1, "disagree": 0}, "mean_difference": 0.0, "mean_absolute_difference_as_percent_of_the_mean_size": 8.5, "mean_absolute_difference_in_changes_between_atoms_as_percent_of_their_mean_size": 8.5}}, "median minutes for one hole on 32 CPUs, with each functional starting from the last one's orbitals": {"PBEsol": 22.6, "r²SCAN": 11.9, "LAK": 11.6}, "run_times": ["single points of the ground state in VASP, in PBEsol, then r²SCAN, then LAK, 2 runs (311 to 312 atoms): 2,135 to 3,655 s each on 32 vCPUs (AMD EPYC).", "single points with a core hole in VASP, in PBEsol, then r²SCAN, then LAK, 14 runs (311 to 312 atoms): 1,537 to 6,533 s each on 32 vCPUs (AMD EPYC, Intel Xeon)."]}